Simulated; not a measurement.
{"formula": "ScMo3B4", "space_group": "Amm2", "property": "relaxed structure and formation energy", "method": {"name": "r²SCAN", "program": "dft", "known_error": "On alloys and other crystals with few anions or none in our tests, it missed measured formation enthalpies by 0.05 eV per atom and volumes by 1.5% on average. Its competing phases and elements may have used any of our builds. Put on one zero, their energies agreed within 0.13 meV per atom in nine of ten, but about one magnetic run in fifty ended in another state."}, "notes": ["A learned potential took the relaxation's first steps, and DFT finished it. No distortion of lower symmetry was looked for, except any that an order of spins or orbitals brings, so the crystal may be unstable against one.", "The hull is built from a list of measured and predicted phases of these elements, in the same method. Most of those were relaxed by a learned potential and then loosely by DFT, which in a few left the potential's cell as it was.", "In our tests the cohesive energies of 22 transition metals missed by 0.4 eV per atom on average, and a compound carries its elements' errors in proportion.", "The states at the Fermi level are averaged over about 0.1 eV.", "A label such as Mo1 counts that element's sites, in the structure's order.", "The formation energy is relative to hcp Sc (ferromagnetic in r²SCAN, unlike the real metal; the moments lower that metal by about 40 meV per Sc atom), bcc Mo and α-rhombohedral B.", "Our list of phases has no other structure of this formula, so none was compared."], "structure": {"cell": {"a": 6.227, "b": 3.2, "c": 8.59}, "sites": [["Sc", "2a", 0, 0, 0], ["Mo", "2b", 0.5, 0, 0.0087], ["Mo", "4c", 0.2557, 0, 0.2964], ["B", "2a", 0, 0, 0.7098], ["B", "2b", 0.5, 0, 0.7147], ["B", "4c", 0.2525, 0, 0.5972]], "relaxed_in": "r²SCAN", "before_relaxation": {"source": "a calculated one, made by putting other elements into a structure from the Materials Project or the Crystallography Open Database and relaxing it with the learned potential PET-OMat", "space_group": "Amm2", "cell": {"a": 6.233, "b": 3.208, "c": 8.628}, "sites": [["Sc", "2a", 0, 0, 0], ["Mo", "2b", 0.5, 0, 0.0069], ["Mo", "4c", 0.2554, 0, 0.2952], ["B", "2a", 0, 0, 0.7094], ["B", "2b", 0.5, 0, 0.7132], ["B", "4c", 0.2526, 0, 0.5952]]}}, "values": {"formation_energy_eV_per_atom": -0.579, "energy_above_hull_meV_per_atom": 50, "cohesive_energy_eV_per_atom": 6.29, "band_gap_eV": 0.0, "states_at_fermi_level_per_eV_per_atom": 0.35, "unenhanced_sommerfeld_coefficient_mJ_per_K2_per_mol_of_atoms": 0.83, "density_g_per_cm3": 7.3, "volume_Å3_per_atom": 10.7, "magnetic_order": "none", "dimensions_of_bonding": 3, "is_polar": true, "nearest_neighbours_Å": {"B–B": 1.84, "Mo–B": 2.32, "Sc–B": 2.39}, "neighbours": {"Sc": "7 B (4 at 2.39, 2 at 2.41 and 1 at 2.49 Å), 8 Mo (4 at 2.86, 2 at 3.00 and 2 at 3.11 Å) and 2 Sc at 3.20 Å", "Mo1": "7 B (4 at 2.35, 2 at 2.39 and 1 at 2.53 Å), 8 Mo (4 at 2.86, 2 at 2.90 and 2 at 3.20 Å) and 2 Sc at 3.11 Å", "Mo2": "7 B at 2.32 to 2.58 Å, 3 Sc (2 at 2.86 and 1 at 3.00 Å) and 7 Mo at 2.86 to 3.20 Å", "B1": "2 B at 1.85 Å (117° apart), 4 Mo at 2.38 Å and 3 Sc (2 at 2.41 and 1 at 2.49 Å)", "B2": "2 B at 1.84 Å (114° apart) and 7 Mo (4 at 2.32, 2 at 2.39 and 1 at 2.53 Å)", "B3": "2 B at 1.84 and 1.85 Å (115° apart), 5 Mo (2 at 2.34, 2 at 2.35 and 1 at 2.58 Å) and 2 Sc at 2.39 Å"}, "lowest_mixture_of_other_formulas": [{"formula": "Sc2MoB6", "space_group": "R-3m", "share_of_atoms": 0.562, "formation_energy_eV_per_atom": -0.885, "structure_is_from": "our own calculations"}, {"formula": "MoB", "space_group": "I4_1/amd", "share_of_atoms": 0.25, "formation_energy_eV_per_atom": -0.525, "structure_is_from": "the Materials Project"}, {"formula": "Mo", "share_of_atoms": 0.188}], "energy_above_that_mixture_meV_per_atom": 50}, "notes_on_the_results": {"notes": ["No lower state came from starting with parallel spins."]}, "run_times": {"relaxation_and_ground_state": ["r²SCAN single point, 5 runs (8 atoms): from 8 s (400 k-points, light settings) to 24 s (1,024 k-points) on 4 vCPUs (AMD EPYC), summing to 70 s.", "r²SCAN relaxation (8 atoms, 480 k-points, 7 steps): 10 s on 16 vCPUs (AMD EPYC).", "r²SCAN single point with band energies (8 atoms, 540 k-points, bands at 404 k-points): 9 s on 16 vCPUs (AMD EPYC).", "Together these used 9.7 vCPU-minutes."]}}